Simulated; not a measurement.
{"formula": "Sr2MnRh3As4", "space_group": "P-4m2", "property": "magnetic moments under pressure", "method": {"name": "r²SCAN, from cells of slightly less and more volume with the shape and atoms relaxed, at 0 K", "program": "dft", "known_error": "In our tests of r²SCAN on three strongly magnetic metals, the net moment's fall with pressure was within 12% of the measured one in two of them, but three times too small in YFe₂, and in 29 crystals whose d ln m/d ln V was 1 or more, another meta-GGA found no magnetic order in half, and typically differed by a factor of two in the rest."}, "notes": ["The remaining notes are on the crystal's structure and ground state.", "r²SCAN can give a metal moments that are too large, or that the real one lacks, and can choose the wrong order."], "values": {"log_moment_slope_with_log_volume": 0.42, "hydrostatic_bulk_modulus_GPa": 100}, "structure": {"cell": {"a": 4.349, "c": 10.158}, "sites": [["Sr", "2g", 0, 0.5, 0.2579], ["Mn", "1a", 0, 0, 0], ["Rh", "1b", 0.5, 0.5, 0], ["Rh", "2g", 0, 0.5, 0.6123], ["As", "1c", 0.5, 0.5, 0.5], ["As", "1d", 0, 0, 0.5], ["As", "2g", 0, 0.5, 0.863]], "relaxed_in": "r²SCAN", "starting_structure": "a calculated one from the Alexandria database"}, "ground_state": {"method": "r²SCAN", "program": "dft", "energy_above_hull_meV_per_atom": 76, "magnetic_order": "antiferromagnetic"}, "notes_on_the_results": {"notes": ["With 2% less and more volume (steps of 0.02 in ln V), and the shape and atoms relaxed, in the same magnetic order, the pressure changes by +2.11 and −1.91 GPa, which is a bulk modulus of 100 GPa. Each 1% of volume changes a by 0.35% and c by 0.31%.", "The integral of the spin density's size, which is 0.47 μB per atom, changes by −0.90% when squeezed and by +0.80% when stretched, so d ln m/d ln V is 0.42."]}, "run_times": {"this_property": ["r²SCAN relaxation in a fixed cell, 8 runs (20 atoms, 240 k-points, spin-polarised): from 94 s (2 steps) to 3.9 min (4 steps) on 16 vCPUs, summing to 18 min."]}}